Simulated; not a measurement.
{"formula": "Cs2NaRhH6", "space_group": "P-3m1", "property": "orbital make-up of the electronic states", "method": {"name": "r²SCAN, with Löwdin's projections of the states", "program": "our DFT code", "known_error": "In our tests on 61 crystals, our DFT code and VASP agreed within 0.05 eV on a centre and 1 point on a share nine times in ten, but another choice of orbitals often changes a share by 10 to 60% of itself, and typically moves a centre by 0.1 eV, or by 0.3 for an early metal's d and 0.7 for a metal's p."}, "notes": ["Our DFT code projects the states on free atoms' orbitals, made orthogonal by Löwdin's method, and our own script averages over energy, so counts and shares are approximate.", "A shell's centre is the mean energy of the middle 80% of its filled states, over all its element's atoms, and its marks are the means around their 10% and 90% points. Its count includes its share of the bonds, so a formally empty shell has one too.", "Energies are from the valence-band top, and states are counted down to −12 eV, or −17 for Cs 5p. A shell may have gaps between its marks, so its centre is a mean and needn't be a level. Weight in a distant band can pull a mark far out, and the centre too.", "The shares of the highest filled and the lowest empty state are means over any states that are degenerate with them. Those within 0.3 eV can differ, since a flatter band nearby can outweigh that state.", "The empty d shell of Cs isn't projected on, so the other atoms' shares take in part of that weight.", "These states are calculated without spin–orbit coupling, which would split Cs 5p.", "The remaining notes are on the crystal's structure and ground state.", "The gap in r²SCAN is typically 20 to 30% too narrow, by our tests."], "caution": "Some of these results are doubtful; see the notes after them.", "values": {"filled_shells": {"Cs 5p": {"electrons_per_atom": 6.0, "centre_eV": -7.86, "lower_mark_eV": -8.1, "upper_mark_eV": -7.6}, "Rh 4d": {"electrons_per_atom": 8.4, "centre_eV": -0.91, "lower_mark_eV": -3.3, "upper_mark_eV": 0.0}, "H 1s": {"electrons_per_atom": 1.3, "centre_eV": -1.78, "lower_mark_eV": -3.9, "upper_mark_eV": -0.7}}, "shares_within_0.3_eV_of_the_valence_band_top_percent": {"Rh 4d": 97, "H 1s": 1, "the rest": 2}, "shares_within_0.3_eV_of_the_conduction_band_bottom_percent": {"H 1s": 25, "Rh 4d": 19, "the rest": 57}, "shares_of_the_highest_filled_state_percent": {"Rh 4d": 99, "the rest": 1}, "shares_of_the_lowest_empty_state_percent": {"H 1s": 18, "Rh 4d": 18, "the rest": 64}}, "structure": {"cell": {"a": 6.345, "c": 5.561}, "sites": [["Cs", "2d", "1/3", "2/3", 0.2931], ["Na", "1a", 0, 0, 0], ["Rh", "1b", 0, 0, 0.5], ["H", "6i", 0.1259, 0.8741, 0.6701]], "relaxed_in": "r²SCAN", "starting_structure": "a calculated one from the Alexandria database"}, "ground_state": {"method": "r²SCAN", "program": "our DFT code", "energy_above_hull_meV_per_atom": 0, "magnetic_order": "none"}, "notes_on_the_results": {"notes": ["The highest energy at which Cs 5p holds most of the states is −7.54 eV, and the next band begins 3.10 eV above that.", "The rest of the states lies in shells that aren't named, such as most elements' outer s, or in no orbital, as between the atoms. At the conduction-band bottom it is so large that the named shells are a poor description. Most metals' empty p shells aren't projected on, so their neighbours' counts and shares take in part of that weight."]}, "run_times": {"this_property": ["Our DFT code, r²SCAN single point with density of states (10 atoms, 5×5×5 k-mesh, 10×10×10 k-mesh for the density of states): 6 s on 16 vCPUs (AMD EPYC)."]}}